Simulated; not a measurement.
{"formula": "LaPt2As2", "space_group": "I4/mmm", "property": "relaxed structure and formation energy", "method": {"name": "r²SCAN", "program": "our DFT code", "known_error": "On compounds other than oxides and halides in our tests, it missed measured formation enthalpies by 0.06 eV per atom and volumes by 1.6% on average. Its competing phases and elements may have used any of our builds. Put on one zero, their energies agreed within 0.13 meV per atom in nine of ten, but about one magnetic run in fifty ended in another state."}, "notes": ["A learned potential took the relaxation's first steps, and DFT finished it. No distortion of lower symmetry was looked for, except any that an order of spins or orbitals brings, so the crystal may be unstable against one.", "The values with spin–orbit coupling rest on a further run, with no atom moved. All the others leave it out. In our tests on six compounds, our DFT code and VASP differed by 0.01 eV per atom on average in the coupling's effect on the formation energy.", "The hull is built from a list of measured and predicted phases of these elements, in the same method. Most of those were relaxed by a learned potential and then loosely by DFT, which in a few left the potential's cell as it was.", "In our tests the cohesive energies of 22 transition metals missed by 0.4 eV per atom on average, and a compound carries its elements' errors in proportion.", "The states at the Fermi level are averaged over about 0.1 eV.", "The formation energy is relative to double hcp La, fcc Pt and black As (not its usual form)."], "structure": {"cell": {"a": 4.588, "c": 9.605}, "sites": [["La", "2a", 0, 0, 0], ["Pt", "4e", 0, 0, 0.3583], ["As", "4d", 0, 0.5, 0.25]], "relaxed_in": "r²SCAN", "before_relaxation": {"source": "a calculated one from the Alexandria database", "space_group": "I4/mmm", "cell": {"a": 4.61, "c": 9.684}, "sites": [["La", "2a", 0, 0, 0], ["Pt", "4e", 0, 0, 0.3599], ["As", "4d", 0, 0.5, 0.25]]}}, "values": {"formation_energy_eV_per_atom": -0.978, "energy_above_hull_meV_per_atom": 121, "cohesive_energy_eV_per_atom": 5.18, "band_gap_eV": 0.0, "states_at_fermi_level_per_eV_per_atom": 0.49, "unenhanced_sommerfeld_coefficient_mJ_per_K2_per_mol_of_atoms": 1.16, "density_g_per_cm3": 11.15, "volume_Å3_per_atom": 20.22, "magnetic_order": "none", "formation_energy_with_spin_orbit_eV_per_atom": -0.965, "band_gap_with_spin_orbit_eV": 0.0, "states_at_fermi_level_with_spin_orbit_per_eV_per_atom": 0.45, "dimensions_of_bonding": 3, "is_polar": false, "nearest_neighbours_Å": {"Pt–As": 2.52, "La–As": 3.32}, "neighbours": {"La": "8 As at 3.32 Å and 10 Pt (2 at 3.44 and 8 at 3.52 Å)", "Pt": "4 As at 2.52 Å, 1 Pt at 2.72 Å and 5 La (1 at 3.44 and 4 at 3.52 Å)", "As": "4 Pt at 2.52 Å and 4 La at 3.32 Å"}, "lowest_mixture_of_other_formulas": [{"formula": "LaPtAs", "space_group": "P6_3/mmc", "share_of_atoms": 0.508, "formation_energy_eV_per_atom": -1.473, "structure_is_by_analogy": true}, {"formula": "PtAs2", "space_group": "Pa-3", "share_of_atoms": 0.323, "formation_energy_eV_per_atom": -0.592, "structure_is_from": "the Materials Project"}, {"formula": "La2Pt8As", "space_group": "Amm2", "share_of_atoms": 0.169, "formation_energy_eV_per_atom": -0.944, "structure_is_by_analogy": true}], "energy_above_that_mixture_meV_per_atom": 121}, "notes_on_the_results": {"notes": ["Through its 8 As, La shares faces with 2 Pt, edges with 12 La and 8 Pt, and corners with 8 Pt. Through its 4 As, Pt shares a face with 1 La, edges with 4 La and 4 Pt, and corners with 4 La and 4 Pt (Pt–As–Pt 131°).", "Another structure of this formula, one built by analogy with a form of LaNi₂As₂, in space group P4/nmm, lies 51 meV per atom below the crystal. That structure has a formation energy of −1.028 eV per atom and 19.8 Å³ per atom, and is listed with 10 atoms in its primitive cell. On its own mesh of k-points, that structure's gap is zero in r²SCAN.", "No lower state came from starting with parallel spins."]}, "run_times": {"relaxation_and_ground_state": ["The learned potential PET-MAD, first guess at the structure, which DFT may not use (5 atoms): 17 s on 4 vCPUs (AMD EPYC).", "Our DFT code, r²SCAN single point, 5 runs (5 atoms): from 9 s (400 k-points, light settings) to 14 s (864 k-points) on 4 vCPUs (Intel Xeon), summing to 58 s.", "Our DFT code, r²SCAN relaxation (5 atoms, 400 k-points, 5 steps): 17 s on 4 vCPUs (Intel Xeon).", "Our DFT code, r²SCAN single point with band energies (5 atoms, 432 k-points, bands at 199 k-points): 19 s on 4 vCPUs (Intel Xeon).", "Our DFT code, r²SCAN single point with density of states (5 atoms, 243 k-points, 1,944-point k-mesh for the density of states): 19 s on 4 vCPUs (Intel Xeon).", "Our DFT code, r²SCAN+SOC single point with density of states (5 atoms, 243 k-points, 1,944-point k-mesh for the density of states): 22 s on 16 vCPUs (Intel Xeon).", "Together these used 15 vCPU-minutes."]}}